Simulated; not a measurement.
{"formula": "Nb4Ru5Ir", "space_group": "P-1", "property": "electric field gradients and quadrupole couplings", "method": {"name": "r²SCAN", "program": "dft", "known_error": "These runs use's own PAW data, which differ from the ground state's."}, "notes": ["The gradients are for atoms at rest. Vzz is the tensor's principal value of largest size. A coupling is the size of eQVzz/h, for the isotope's tabulated quadrupole moment Q (Stone, IAEA, INDC(NDS)-0833, 2021). A site's number counts its element's sites in the structure's order.", "Spin–orbit coupling is left out, which can move the gradients at and beside Ir. In our tests it moved some heavy elements' by next to nothing, and Bi's in Bi₂Se₃ by over half."], "caution": "Some of these results are doubtful; see the notes after them.", "values": {"sites": {"Nb1": {"Vzz_1e21_V_per_m2": -3.44, "asymmetry": 0.71, "isotope": "93Nb", "quadrupole_coupling_size_MHz": 26.6, "highest_NQR_line_MHz": 4.25}, "Nb2": {"Vzz_1e21_V_per_m2": -3.37, "asymmetry": 0.75, "isotope": "93Nb", "quadrupole_coupling_size_MHz": 26.0, "highest_NQR_line_MHz": 4.14}, "Ru1": {"Vzz_1e21_V_per_m2": -6.75, "asymmetry": 0.53, "isotope": "101Ru", "quadrupole_coupling_size_MHz": 75.1, "highest_NQR_line_MHz": 21.5}, "Ru2": {"Vzz_1e21_V_per_m2": -1.12, "asymmetry": 0.9, "isotope": "101Ru", "quadrupole_coupling_size_MHz": 12.5, "highest_NQR_line_MHz": 3.36}, "Ru3": {"Vzz_1e21_V_per_m2": 4.45, "asymmetry": 0.53, "isotope": "101Ru", "quadrupole_coupling_size_MHz": 49.4, "highest_NQR_line_MHz": 14.1}, "Ir": {"Vzz_1e21_V_per_m2": 9.1, "asymmetry": 0.52, "Vzz_axis": "at 40° to its shortest bond (to Nb)", "isotope": "191Ir", "quadrupole_coupling_size_MHz": 180, "highest_NQR_line_MHz": 93.8}}}, "structure": {"cell": {"a": 4.735, "b": 5.443, "c": 6.574, "alpha": 75.23, "beta": 72.07, "gamma": 78.26}, "sites": [["Nb", "2i", 0.1993, 0.8336, 0.6256], ["Nb", "2i", 0.3496, 0.6271, 0.1974], ["Ru", "1a", 0, 0, 0], ["Ru", "2i", 0.2456, 0.3304, 0.594], ["Ru", "2i", 0.393, 0.1067, 0.1986], ["Ir", "1c", 0, 0.5, 0]], "relaxed_in": "r²SCAN", "starting_structure": "a calculated one from the Alexandria database"}, "ground_state": {"method": "r²SCAN", "program": "dft", "energy_above_hull_meV_per_atom": 55, "magnetic_order": "none"}, "notes_on_the_results": {"notes": ["By Löwdin's projections in the DFT code, Ir's d orbitals hold 7.90 electrons, and dxy + dx²−y² − (dxz + dyz)/2 − dz² is −0.05, with z along the axis of Vzz. These counts move charge from anions to cations, so they compare only between sites with like neighbours, and to about 0.03 electron. A positive imbalance makes Vzz more positive, but uneven p orbitals, which aren't counted, often outweigh it.", "The gradient at Ir is less sure than the known error says.", "At Nb1, Nb2, Ru1, Ru2 and Ru3, a coarser mesh of k-points may change the gradient by up to a quarter, or by 0.04 × 10²¹ V/m² where it is small.", "Where the asymmetry is near 1, Vzz's sign and axis say little."]}, "run_times": {"this_property": ["r²SCAN single point with electric field gradients (10 atoms, 2,618 k-points): 1.7 min on 16 vCPUs (Intel Xeon).", "r²SCAN single point with electric field gradients on a coarser k-mesh as a check (10 atoms, 1,350 k-points): 76 s on 16 vCPUs (Intel Xeon).", "r²SCAN single point (10 atoms, 616 k-points): 32 s on 16 vCPUs (AMD EPYC).", "Together these used 55 vCPU-minutes."]}}